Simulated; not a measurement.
{"formula": "ZrSn3F10", "space_group": "Cmcm", "property": "electronic permittivity and Born charges", "method": {"name": "HSE06 perturbation theory, with the ions held, on the structure from r²SCAN", "program": "dft", "known_error": "In our tests of HSE06 on 19 crystals without moments, the electronic permittivity was typically 2% from the measured one, and at worst 35% too low."}, "notes": ["The indices and the reflectance, at normal incidence, hold well below the gap and above the vibrations, and the polarisability is by Clausius and Mossotti's relation. A single permittivity is a mean over directions, and the single index and the reflectance follow from the mean electronic permittivity. The principal indices are listed lowest first, and the birefringence is their spread.", "Tensors have x along a and y in the plane of a and b, and a Born tensor is that of the atom at its site's listed position, with a row for each direction of the field. An element's sites are numbered in the structure's order.", "The values leave out spin–orbit coupling.", "The remaining notes are on the crystal's structure and ground state.", "The gap of a halide in r²SCAN is typically 25 to 35% too narrow, by our tests."], "caution": "Some of these results are doubtful; see the notes after them.", "values": {"electronic_permittivity": 3.05, "refractive_index": 1.75, "principal_refractive_indices": [1.722, 1.724, 1.791], "birefringence": 0.069, "reflectance_below_the_gap": 0.074, "electronic_polarisability_Å3_per_formula_unit": 20.2, "electronic_permittivity_tensor": [[2.97, 0, 0], [0, 2.96, 0], [0, 0, 3.21]], "born_charges_e": [{"site": "Zr", "mean": 5.04, "tensor": [[4.16, 0, 0], [0, 5.03, 0], [0, 0, 5.94]]}, {"site": "Sn1", "mean": 3.13, "tensor": [[3.02, 0, 0], [0, 2.66, 0], [0, 0, 3.71]]}, {"site": "Sn2", "mean": 3.2, "tensor": [[3.21, 0.05, 0], [0.3, 3.12, 0], [0, 0, 3.28]]}, {"site": "F1", "mean": -1.53, "tensor": [[-1.52, 0, 0], [0, -1.29, 0.46], [0, 0.76, -1.79]]}, {"site": "F2", "mean": -1.39, "tensor": [[-1.4, 0, 0], [0, -0.95, 0.43], [0, 0.55, -1.82]]}, {"site": "F3", "mean": -1.46, "tensor": [[-1.33, 0.88, 0], [0.76, -1.87, 0], [0, 0, -1.17]]}, {"site": "F4", "mean": -1.45, "tensor": [[-1.27, -0.04, -0.31], [-0.12, -1.42, 0.55], [-0.16, 0.56, -1.66]]}]}, "structure": {"cell": {"a": 11.414, "b": 12.506, "c": 5.846}, "sites": [["Zr", "4c", 0, 0.1822, 0.25], ["Sn", "4c", 0, 0.6359, 0.25], ["Sn", "8g", 0.2173, 0.9127, 0.25], ["F", "8e", 0.3292, 0, 0], ["F", "8f", 0, 0.1008, 0.5426], ["F", "8g", 0.1582, 0.0861, 0.25], ["F", "16h", 0.109, 0.2804, 0.0284]], "relaxed_in": "r²SCAN", "starting_structure": "a guess, made by putting other elements into another crystal's structure, and relaxing or resizing it with learned potentials"}, "ground_state": {"method": "r²SCAN", "program": "dft", "energy_above_hull_meV_per_atom": 68, "magnetic_order": "none"}, "notes_on_the_results": {"notes": ["The structure's stability wasn't tested in HSE06. In r²SCAN a vibration at Γ is imaginary, at 55i cm⁻¹."]}, "run_times": {"this_property": ["HSE06 single point (28 atoms, 8 k-points): 24 s on 16 vCPUs (Intel Xeon).", "HSE06 DFPT permittivity and Born charges with their ground state (28 atoms, 8 k-points, further k-points of its own for the field's response): 51 s on 16 vCPUs (AMD EPYC).", "Together these used 20 vCPU-minutes."]}}